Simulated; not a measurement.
{"formula": "BaCuAl2", "space_group": "R-3m", "property": "magnetic ground state among collinear orders", "method": {"name": "r²SCAN", "program": "dft", "known_error": "On metals with no moment on V to Ni or in an f shell in our tests, it told rightly whether a magnet has a net moment or is an antiferromagnet in 4 of 7, gave moments to 7 of 18 that have no magnetic order, and made weak magnets' moments several times too large. Its competing phases and elements may have used any of our builds. Put on one zero, their energies agreed within 0.13 meV per atom in nine of ten, but about one magnetic run in fifty ended in another state."}, "notes": ["The moments are spins alone, and a site's is that within a sphere whose radius is about 0.4 of its atom's shortest bond."], "caution": "Some of these results are doubtful; see the notes after them.", "values": {"magnetic_order": "ferromagnetic", "kind_of_order_is_decided_in_this_method": false, "net_moment_μB_per_formula_unit": 0.75, "magnetisation_T": 0.088, "site_moments_μB": {"Ba": 0.15, "Cu": 0.03, "Al": 0.05}, "spin_polarisation_at_fermi_level_percent": -6, "list_of_orders": [{"order": "parallel spins", "energy_meV_per_magnetic_atom": 0}, {"order": "no moments", "energy_meV_per_magnetic_atom": 24}]}, "structure": {"cell": {"a": 4.284, "c": 18.739}, "sites": [["Ba", "3a", 0, 0, 0], ["Cu", "3b", 0, 0, 0.5], ["Al", "6c", 0, 0, 0.1955]], "relaxed_in": "r²SCAN", "starting_structure": "a calculated one from the Alexandria database"}, "ground_state": {"method": "r²SCAN", "program": "dft", "energy_above_hull_meV_per_atom": 70}, "notes_on_the_results": {"notes": ["A rougher run with slight opposed spins ended close enough in energy to parallel spins that those may not be the lowest, so the kind of order isn't decided.", "By their coarse meshes of k-points, the list's energies can be several meV off.", "The polarisation is averaged over about 0.1 eV, and is negative since it favours the minority spin.", "The crystal lies 70 meV per atom above another structure of this formula, one built by analogy with a form of MgCuAl₂, in space group Cmcm.", "DFT often gives a metal weak moments that the real one lacks, so this one's may not be real.", "This is the lowest state found from seven collinear starts. The list's distances and energies, per Ba, are from rougher runs with fewer k-points, on the structure relaxed from parallel spins. With the two compared states relaxed and with the full k-points, the best other state lies 21 meV per Ba higher. Most of the moment lies outside the spheres of the atoms that count as magnetic, so these energies aren't couplings between those atoms' spins. One rougher run, whose opposed spins are slight within the atomic spheres, ended 6.6 meV per Ba above parallel spins, and isn't counted among the other states. So parallel spins may lead by less or not at all."]}}